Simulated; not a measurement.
{"formula": "Al5Sb3Se3", "space_group": "Pmm2", "property": "large polarons", "method": {"name": "r²SCAN+rVV10, by Fröhlich's model and Feynman's solution of it, from the band masses, the Born charges and the vibrations at Γ, with the response to a field in r²SCAN", "program": "dft", "known_error": "In our tests on six simple semiconductors and halides, the electrons' coupling lay within 20% of the value that follows from measurements in five (listed by Devreese, arXiv:cond-mat/0004497) and was half of it in CuCl (whose measured phonon we took from memory), and holes, edges of d or f bands and compounds of Pb, Bi or Po weren't tested."}, "notes": ["Spin–orbit coupling is left out. Where an edge is made of the levels of Sb or Se, other than s levels, it can change that carrier's mass severalfold, and the other values change with the mass.", "Masses are in electron masses, at the polar phonons' energy from each band edge, and α is the Fröhlich coupling. The model leaves out short-range forces, which can trap a carrier whatever its α.", "The remaining notes are on the crystal's structure and ground state.", "Without spin–orbit coupling, a narrow gap in r²SCAN+rVV10 of a compound of Sb, Te, Hg or Tl can be too wide as well as too narrow."], "caution": "Some of these results are doubtful; see the notes after them.", "structure": {"cell": {"a": 4.148, "b": 12.417, "c": 5.975}, "sites": [["Al", "1a", 0, 0, 0], ["Al", "2g", 0, 0.3501, 0.0463], ["Al", "2h", 0.5, 0.1816, 0.5038], ["Sb", "1c", 0.5, 0, 0.2687], ["Sb", "2g", 0, 0.1823, 0.7712], ["Se", "1b", 0, 0.5, 0.8143], ["Se", "2h", 0.5, 0.3457, 0.284]], "relaxed_in": "r²SCAN+rVV10", "starting_structure": "a calculated one from the Alexandria database"}, "values": {"electron_frohlich_coupling": 0.341, "electron_polaron_binding_meV": 12, "electron_polaron_mass_m_e": 0.28, "hole_frohlich_coupling": 0.441, "hole_polaron_binding_meV": 16, "hole_polaron_mass_m_e": 0.37, "mean_longitudinal_polar_phonon_meV": 34}, "ground_state": {"method": "r²SCAN+rVV10", "program": "dft", "energy_above_hull_meV_per_atom": 48, "magnetic_order": "none"}, "notes_on_the_results": {"notes": ["ε∞ is 7.40 and ε₀ is 9.71, and 1/ε∞ − 1/ε₀, as a mean over directions, is 0.0320. The longitudinal polar modes that screen most lie between 12 and 51 meV. One mean stands for them only roughly.", "Electrons, at Γ: the conductivity mass is 0.26, and α uses ⟨√m⟩² = 0.28. Summed over the polar modes, α is 0.34, and with a mean phonon of 35 meV the length √(ħ/2mω) is 19.9 Å. The polaron is bound by 11.9 meV, and its mass is 0.28.", "Holes, at Γ: the conductivity mass is 0.32, and α uses ⟨√m⟩² = 0.50. Summed over the polar modes, α is 0.44, and with a mean phonon of 36 meV the length √(ħ/2mω) is 14.5 Å. The polaron is bound by 16.0 meV, and its mass is 0.37. With the band's anisotropy, the coupling is taken to add to the polaron's mass as α = 0.80 would in a round band. By direction and band, the masses run from about 0.12 to 5.4 or more, so one mass stands for them only roughly.", "With so narrow a calculated gap, ε∞ and a light band's mass can be far off, and the polarons' values with them."]}, "run_times": {"this_property": ["r²SCAN+rVV10 finite-difference Γ-point phonons with their ground state (11 atoms, 72 k-points): 83 s on 16 vCPUs (Intel Xeon).", "r²SCAN DFPT permittivity and Born charges with their ground state (11 atoms, 72 k-points, 200-point k-mesh for the density and further k-points of its own for the field's response): 38 s on 16 vCPUs (AMD EPYC).", "r²SCAN+rVV10 single point with band energies (11 atoms, 32 k-points, bands at 56 k-points): 13 s on 16 vCPUs (Intel Xeon).", "r²SCAN+rVV10 single point with band energies, 2 runs (11 atoms, 32 k-points): 21 s (bands at 12 k-points) and 25 s (bands at 8 k-points) on 4 vCPUs (Intel Xeon).", "Together these used 39 vCPU-minutes."]}}